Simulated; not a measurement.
{"material": "amorphous Mo₇₂W₁₆Si₁₂", "family": "amorphous metals", "design": {"base": "Mo", "second": "Si", "second_percent": 12, "third": "W", "third_percent": 16, "fourth": null, "fourth_percent": 0}, "nominal_atomic_percent": {"Mo": 72.0, "Si": 12.0, "W": 16.0}, "method": "One cell of this glass, which learned potentials quenched from the melt and DFT then relaxed. One cell's values scatter about the glass's. So fast a quench leaves more disorder than a real glass has, and the composition may really crystallise or unmix. VASP then calculated the cells in r²SCAN at one k-point, without spin. A cell counts as relaxed if no force is over 0.15 eV/Å. For the moduli, our DFT code relaxed the atoms of this cell further, to a tolerance of 0.01 eV/Å, in r²SCAN at one k-point, at VASP's volume and with spin treated as in VASP. No atom moved by more than 0.02 Å. Our DFT code then relaxed the atoms again under each of six strains, at ±1%. A cell gives no moduli if an atom then moves by over 0.15 Å. One k-point is coarse for a metal, so a finer mesh could move the moduli either way. The moduli are Voigt's averages, an upper bound. Neighbours are counted within the mean of their solid-angle shells, and their means are over the atoms. The mean bond length averages each kind of bond's median. The formation energy is from the elements' crystals and molecules, whose runs had their own cutoff and k-meshes, with no correction.", "check_against_measurements": {"summary": "Against measurements on amorphous metals, this method's mean error, and its root-mean-square error in a change, were: density 3% high and 9% (31 cases); Young's modulus 9% low and 17% (58 cases, and 2 with no value). Over amorphous materials of all sorts, they were 1% high and 2% for 50 bond lengths, and 1% high and 13% for 53 coordination numbers. No formation energy or thermal conductivity was compared. Magnetisations were compared almost only for alloys rich in Fe, Co and Ni. The spins start parallel, so a dilute alloy can keep a moment here and really be no ferromagnet, as Co₄₅Y₅₅ did, with 0.12 T. Moduli for which DFT relaxed the atoms under strain, as here, weren't compared with measurements. In those that were, a learned potential proposed how the atoms shift, which relaxes them less fully, and so gives stiffer values. So this record's method is probably further below measured moduli, on average, than that comparison shows.", "properties": {"density": {"bar": "missed, with an error in a change of 9%, against a bar of 5.5% and 80% for predicting no change", "least_change_taken_as_resolved": "10%"}, "Young's modulus": {"bar": "unchecked", "least_change_taken_as_resolved": "22%"}}}, "atoms_in_the_cell": {"Mo": 72, "Si": 12, "W": 16}, "density_g_per_cm3": 10.785, "youngs_modulus_gpa": 169.711, "mean_coordination": 12.76, "mean_bond_length_angstrom": 2.848, "formation_energy_ev_per_atom": 0.195, "bulk_modulus_gpa": 245.222, "shear_modulus_gpa": 61.283, "failures": [], "structure_from_the_learned_potential": {"cubic_cell_side_angstrom": 11.633, "positions_angstrom": {"Mo": [[3.832, 6.273, 0.458], [10.924, 3.023, 6.221], [2.309, 5.402, 2.906], [8.216, 3.717, 6.664], [0.244, 3.27, 3.58], [6.095, 5.905, 10.488], [9.105, 7.972, 7.629], [8.613, 2.641, 4.257], [8.179, 0.944, 0.338], [10.627, 6.7, 9.306], [2.369, 10.377, 6.196], [8.587, 9.617, 1.13], [5.719, 2.645, 4.73], [1.538, 4.757, 5.585], [0.582, 7.826, 6.701], [1.994, 3.707, 0.92], [3.231, 4.381, 9.61], [7.11, 10.588, 10.245], [9.518, 10.474, 8.453], [6.74, 9.249, 7.576], [6.13, 9.49, 3.077], [4.862, 0.447, 3.327], [0.873, 1.34, 1.794], [8.025, 3.692, 11.218], [3.005, 2.725, 3.8], [4.903, 11.128, 8.036], [2.756, 10.941, 1.302], [5.204, 8.768, 10.196], [0.788, 11.002, 11.222], [5.987, 1.375, 10.559], [7.819, 6.366, 6.08], [9.681, 5.037, 4.265], [6.17, 1.942, 7.284], [8.528, 1.58, 9.361], [5.853, 11.091, 0.964], [0.159, 10.051, 1.998], [2.254, 1.616, 10.816], [6.496, 8.079, 0.715], [5.756, 4.727, 6.89], [0.124, 11.627, 6.559], [8.189, 8.235, 10.031], [1.822, 0.202, 3.939], [6.668, 2.614, 1.837], [1.378, 6.022, 11.186], [11.263, 0.896, 8.99], [3.111, 9.499, 3.415], [9.183, 1.263, 6.719], [2.711, 7.547, 4.996], [9.887, 10.756, 10.848], [7.734, 0.499, 2.887], [3.938, 11.007, 10.598], [9.109, 10.049, 3.56], [4.862, 3.546, 11.379], [6.369, 5.439, 1.313], [10.37, 5.596, 6.777], [1.443, 2.403, 8.018], [11.31, 5.485, 1.803], [0.292, 9.527, 8.848], [0.298, 6.455, 4.171], [3.293, 6.109, 7.221], [2.184, 11.38, 8.659], [4.548, 4.114, 2.431], [0.89, 5.003, 8.188], [9.482, 10.294, 6.01], [1.686, 7.861, 1.964], [0.304, 9.382, 4.447], [6.87, 11.519, 5.374], [6.727, 4.95, 4.078], [10.511, 4.73, 11.201], [7.683, 7.271, 3.153], [8.733, 6.594, 0.265], [3.933, 1.546, 1.246]], "Si": [[7.435, 8.9, 5.19], [0.869, 3.57, 10.235], [1.486, 7.308, 8.951], [4.136, 8.846, 1.072], [6.428, 3.575, 9.188], [4.134, 0.85, 5.845], [10.12, 0.159, 1.645], [1.472, 1.985, 5.596], [4.126, 5.081, 4.827], [3.738, 6.832, 9.656], [7.395, 11.568, 7.872], [8.581, 4.792, 2.049]], "W": [[4.651, 7.05, 2.987], [11.087, 8.153, 11.478], [5.379, 7.314, 5.548], [9.846, 2.657, 1.98], [10.309, 7.773, 2.43], [8.31, 5.411, 8.937], [2.296, 8.798, 10.815], [9.846, 7.798, 5.075], [3.484, 3.342, 6.696], [4.063, 1.933, 8.886], [5.98, 6.97, 8.228], [4.799, 9.912, 5.447], [10.797, 1.908, 11.3], [3.521, 8.715, 7.89], [10.263, 3.529, 8.828], [10.721, 0.677, 4.113]]}}, "structure_relaxed_by_dft": {"cubic_cell_side_angstrom": 11.619, "positions_angstrom": {"Mo": [[3.774, 6.234, 0.49], [10.941, 3.098, 6.21], [2.334, 5.349, 3.011], [8.126, 3.732, 6.682], [0.259, 3.206, 3.609], [6.088, 5.843, 10.467], [9.075, 7.98, 7.542], [8.572, 2.543, 4.359], [8.144, 0.923, 0.328], [10.577, 6.797, 9.33], [2.35, 10.3, 6.152], [8.532, 9.58, 1.081], [5.695, 2.643, 4.767], [1.583, 4.693, 5.674], [0.577, 7.802, 6.701], [2.007, 3.75, 0.961], [3.178, 4.386, 9.593], [7.132, 10.63, 10.136], [9.59, 10.398, 8.432], [6.678, 9.276, 7.514], [6.075, 9.487, 3.032], [4.82, 0.437, 3.225], [0.86, 1.344, 1.761], [8.055, 3.689, 11.279], [2.952, 2.604, 3.743], [4.898, 11.208, 7.973], [2.712, 10.964, 1.309], [5.218, 8.777, 10.166], [0.778, 11.057, 11.161], [5.986, 1.361, 10.584], [7.809, 6.357, 6.052], [9.647, 4.979, 4.286], [6.254, 1.877, 7.253], [8.525, 1.54, 9.376], [5.844, 10.992, 0.887], [0.194, 9.983, 1.946], [2.235, 1.639, 10.777], [6.464, 8.015, 0.727], [5.606, 4.691, 7.178], [0.112, 11.617, 6.525], [8.13, 8.248, 9.982], [1.772, 0.19, 3.928], [6.753, 2.722, 1.89], [1.31, 6.093, 11.218], [11.267, 0.962, 8.97], [3.109, 9.492, 3.392], [9.269, 1.302, 6.754], [2.688, 7.529, 5.049], [9.889, 10.757, 10.822], [7.688, 0.474, 2.83], [3.903, 11.027, 10.537], [9.071, 10.005, 3.491], [4.854, 3.59, 11.364], [6.338, 5.448, 1.392], [10.31, 5.613, 6.803], [1.458, 2.502, 8.03], [11.331, 5.42, 1.889], [0.418, 9.625, 8.809], [0.272, 6.414, 4.234], [3.249, 6.065, 7.283], [2.254, 11.487, 8.553], [4.57, 4.033, 2.47], [0.772, 5.089, 8.266], [9.404, 10.314, 5.968], [1.724, 7.831, 1.964], [0.286, 9.379, 4.409], [6.883, 11.519, 5.246], [6.727, 4.964, 4.11], [10.501, 4.818, 11.185], [7.692, 7.244, 3.121], [8.688, 6.613, 0.238], [4.004, 1.556, 1.126]], "Si": [[7.381, 8.866, 5.139], [0.83, 3.595, 10.275], [1.492, 7.367, 8.97], [4.111, 8.839, 1.063], [6.582, 3.475, 9.204], [4.122, 0.715, 5.666], [10.126, 0.123, 1.626], [1.459, 1.958, 5.622], [4.132, 5.038, 4.889], [3.738, 6.835, 9.691], [7.488, 11.506, 7.753], [8.617, 4.824, 2.039]], "W": [[4.601, 7.052, 3.015], [11.1, 8.255, 11.414], [5.37, 7.205, 5.612], [9.79, 2.629, 2.024], [10.293, 7.714, 2.405], [8.311, 5.458, 8.902], [2.318, 8.808, 10.818], [9.849, 7.829, 5.031], [3.576, 3.118, 6.565], [4.124, 2.036, 8.922], [6.013, 7.0, 8.226], [4.808, 9.773, 5.441], [10.746, 1.941, 11.302], [3.573, 8.697, 7.907], [10.183, 3.532, 8.834], [10.665, 0.627, 4.096]]}}, "run_times": ["tight r²SCAN relaxation in our DFT code, 6 runs (100 atoms): 28 to 130 s each on 16 vCPUs (AMD EPYC).", "r²SCAN relaxations in our DFT code at a strain of each sign, 18 runs (100 atoms): 60 to 166 s each on 16 vCPUs (AMD EPYC, Intel Xeon)."]}